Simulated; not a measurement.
{"step": "Al(N(CH3)2)3* → Al(N(CH3)2)2* + N(CH3)2*", "covered_by": "acac*, 3 in the cell, or 1.9 a nm²", "abbreviations": {"acac": "acetylacetonate, C5H7O2"}, "face": "RuAl(100)", "about": "Part of a network of reactions for the thermal atomic layer deposition of RuAl on itself. The slab was cut from the crystal at rev-vdW-DF2's lattice (a = 2.993 Å), and is 8.8 Å thick, with its lowest 57% of atoms held and Al outermost. In rev-vdW-DF2 it had the lowest surface energy of 8 endings of 5 low-index faces that aren't polar, each in its smallest cell, at chemical potentials midway between those of the film's equilibria with its two neighbouring solids. In rev-vdW-DF2's tests of this slab with Cl, CO and an adatom, a finer k-mesh than the energies' moved an energy of adsorption by up to 0.02 eV (0.9%), a wider cell (where the site was the same) by 0.02 eV (0.9%), and more held layers by 0.02 eV (1.2%), where the percentages are of those energies' mean size.", "method": "Plane-wave PAW DFT in our DFT code. rev-vdW-DF2 made the structures and vibrations, from starts that learned potentials proposed, and r²SCAN+rVV10, optB88-vdW and RPBE are single points on those structures. optB88-vdW is close kin to rev-vdW-DF2, so their agreement shows little. RPBE has no dispersion, so it binds large fragments too weakly, to the slab and to each other. A star marks what is adsorbed. Energies are electronic, with no zero-point energy unless they say so. PET-MAD ran with D3 dispersion. The slab is Al72Ru54, with its lowest 72 atoms held, in a cell of 1.61 nm² by 27.5 Å, with a dipole correction. Its k-mesh is 2×2 shifted for structures and 3×3 for energies, which are extrapolated from a Gaussian smearing of 0.2 eV. Each energy had a search for lower electronic states. rev-vdW-DF2's also tested for a magnet, and the other methods have spin only where it found one. In a bond or a structure the slab's atoms are marked (s) and the layer's (l), and z is from the slab's highest atom under the layer alone. Atoms count as bonded within 1.22 times the sum of their covalent radii plus 0.1 Å, and hollows of different stacking aren't told apart. Wavenumbers are with the slab held still, so by the reduced mass the stretch of a bond to one of its atoms is too low, by up to about half where that atom is much the lighter. The layer is held still too, so the stretch of a heavy atom's bond to one of its light atoms can be several times too low. The layer's copies are spectators, and whatever the equation names is added to them. Every structure has that same count, which stay whole on the slab but are arranged anew, and its energy is taken against the layer alone, as its own search arranged it, which needn't be the lowest way. What is added can squeeze the spectators into the rest of a small cell, which can cost more than on a wide face at this coverage. Only a metal atom that is added, bare or in a complex, may bond to spectators, and not if one of its ligands is their like. Any other bond to one counts as another species, and so as another step. Whether such a layer would form, or last at a process's temperature, isn't tested here. Each reactant and product is at its lowest found, in a cell of its own with the whole layer. But Al(N(CH3)2)3* was sought by landing the free molecule, so a lower form may lie behind a barrier. A path may pass through such a form, and the values still count from the given one.", "the_layer_alone_in_rev-vdW-DF2": {"copies_by_their_bonds": {"O to 1 Al (×2)": 3}}, "search": "The learned potential PET-MAD began 18 scans and 40 guesses with the bonds half made, tried tops in 112 further arrangements of the spectators, and refined the lowest. Another search began from a low pose of Al(N(CH3)2)3* that DFT had relaxed, and DFT also tried pulling that apart. DFT tried only the lowest few paths, and a lower one may exist. Moves between sites, of the spectators too, are taken to be faster than the step.", "known_errors": ["Against 15 barriers of small molecules on Ru, Rh, Ir and NiAl, derived from measurements (three are those of functionals that match molecular beams, one of them RPBE), the mean absolute error was 0.41 eV (46% of the mean size) in rev-vdW-DF2, 0.50 (55%) in r²SCAN+rVV10, 0.35 (39%) in optB88-vdW and 0.16 (18%) in RPBE. On average rev-vdW-DF2 put the 7 from the gas 0.56 eV (77%) too low, the 5 splittings on the surface 0.29 eV (31%) too low and the 3 recombinations 0.28 eV (22%) too high. In rev-vdW-DF2, 29 differences between them of over 0.2 eV (0.87 on average) were 58% off, and 86% had the right sign. So rev-vdW-DF2 missed our pass mark (0.2 eV and 25%, with differences under 50% off and 85% right in sign). RPBE met it. Trends between faces are barely tested. No measured case had a halogen, a precursor or a large ligand, or was on Mo or a silicide.", "In all 26 whole reactions that were checked against tabulated enthalpies (of metal halides, carbonyls and RuO₄), all four methods put the way from the gaseous precursor to the film too far uphill, by a mean 1.6 to 1.9 eV a molecule (47% to 57% of the mean size). Their spread doesn't show this error, and how it's shared among the steps is unknown.", "That check is of clean faces. Among spectators only two values were checked, water's binding among O on Ru and CO's barrier to burning among O on Rh (with 0.44 of a layer, against the measured 0.5), and the mean absolute error was 0.18 eV (20% of the mean size) in rev-vdW-DF2, 0.33 (37%) in r²SCAN+rVV10, 0.18 (21%) in optB88-vdW and 0.27 (30%) in RPBE. These are too few for a pass.", "A lower arrangement may exist. A fragment that is no step's reactant has seldom had such a start.", "Of 161 random states and tops on covered faces, a search twice as long from another seed found one lower by over 0.1 eV for 29 (18%), by 1.12 eV at most, and only a higher one for 25. It found one for 1 of the 2 that had none.", "In 14 random cases with no spin in the narrower cells, VASP's r²SCAN+rVV10 gave the saddles' heights over their two ends within 0.008 eV of this program's on average (1.0% of their mean size), and 0.04 eV at worst."], "outcome": "The top is a saddle that was converged on DFT's forces, with a negative curvature along its mode. DFT relaxations from its two sides gave the structures before and after it. Those could stop at 0.05 eV/Å, so either may be a shelf and no true minimum.", "top_above_the_reactants_eV": {"covered": {"rev-vdW-DF2": 1.14, "r²SCAN+rVV10": 1.2, "optB88-vdW": 1.08, "RPBE": 0.52, "range": "0.68 eV, 69% of their mean size (0.12 eV without RPBE)"}, "clean": {"rev-vdW-DF2": 0.8, "r²SCAN+rVV10": 0.93, "optB88-vdW": 0.78, "RPBE": 0.64}}, "top_above_the_free_molecule_eV": {"covered": {"rev-vdW-DF2": -1.81, "r²SCAN+rVV10": -1.87, "optB88-vdW": -2.06, "RPBE": 1.01, "range": "3.07 eV, 182% of their mean size (0.25 eV without RPBE)", "signs": "differ, but only by RPBE's"}, "clean": {"rev-vdW-DF2": -2.16, "r²SCAN+rVV10": -2.19, "optB88-vdW": -2.27, "RPBE": -0.51}}, "rise_of_the_top_from_the_clean_face_eV": {"rev-vdW-DF2": 0.35, "r²SCAN+rVV10": 0.31, "optB88-vdW": 0.21, "RPBE": 1.52, "range": "1.31 eV, 219% of their mean size (0.14 eV without RPBE)", "signs": "agree"}, "entrance": "PET-MAD pressed the molecule through the layer onto the slab and lifted it off in several ways, and DFT relaxed only the highest point of the lowest one or two, with the height of its centre held and springs that keep its bonds from stretching far, which can raise it. A point whose layer then moved by over 0.8 Å is passed over, so the easiest way in may be lower. It lay 6.6 Å from the slab, and at -0.16 eV against the free molecule in rev-vdW-DF2. So no clear barrier over the gas was seen, but the potential may hide one further in. The layer moved by up to 0.3 Å in that relaxation, so a point further in may lie higher.", "rates": {"about": "By transition-state theory, at kT/h over the highest in free energy of the top and the two sides, with no tunnelling, diffusion or count of equivalent paths. Where two fragments meet, a constant is per site, and is to be multiplied by both coverages. The adsorbate's atoms vibrate harmonically on a rigid slab, with imaginary modes and those under 50 cm⁻¹ raised to that, which understates the entropy of what is loosely bound. They leave out the layer's own vibrations and the entropy of its arrangements. The products apart have no energy here, so no rise to them is counted.", "°C": [200, 300, 400], "forward": {"rev-vdW-DF2_zero_point_change_to_the_top_eV": -0.11, "rev-vdW-DF2_prefactor_over_the_top_at_300_°C_per_s": "4.9e+13", "log10_rate_constant_per_s": {"rev-vdW-DF2": [2.6, 4.6, 6.0], "r²SCAN+rVV10": [1.9, 4.1, 5.6], "optB88-vdW": [3.2, 5.1, 6.4], "RPBE": [9.2, 10.0, 10.6], "range": [7.3, 5.9, 5.0], "range_without_RPBE": [1.3, 1.0, 0.8]}}, "from_the_gas": {"about": "Of an ideal gas that is trapped at every collision, and then either leaves or takes this step, on 15 sites a nm². It assumes a free way to where the path begins, which may be a ready hole in the layer, so the real chance may be orders of magnitude lower.", "collisions_per_site_and_s_at_10_Pa": [6400.0, 5800.0, 5400.0], "log10_chance_per_collision_if_the_way_in_is_free": {"rev-vdW-DF2": [0.0, 0.0, 0.0], "r²SCAN+rVV10": [0.0, 0.0, 0.0], "optB88-vdW": [0.0, 0.0, 0.0], "RPBE": [-18.8, -16.8, -15.4], "range": [18.8, 16.8, 15.4], "range_without_RPBE": [0.0, 0.0, 0.0]}}}, "in_rev-vdW-DF2": {"apart": {"Al(N(CH3)2)3*": "Al to 4 Al and 1 Ru; N to 1 Al (×3)"}, "along_the_path": {"before": {"eV_against_the_top_on_the_structures_mesh": -0.85, "parting_Al1–N15_Å": 2.0, "bonded": "Al to 3 Al and 1 Ru; N to 1 Al (×2)"}, "top": {"eV_against_the_top_on_the_structures_mesh": 0.0, "parting_Al1–N15_Å": 3.22, "bonded": "Al to 4 Al and 1 Ru; N to 1 Al (×2)"}, "after": {"eV_against_the_top_on_the_structures_mesh": -0.19, "parting_Al1–N15_Å": 3.74, "bonded": "Al to 3 Al and 1 Ru; N to 2 Al; N to 1 Al"}}, "at_the_top": {"bonds_to_the_slab_Å": {"Al1–Ru(s)": [2.46], "Al1–Al(s)": [2.61, 2.82, 2.91, 3.17], "N15–Al(s)": [1.94], "N24–Al(s)": [2.02]}, "own_bonds_Å": {"Al1–N6": 1.81, "C2–N6": 1.44, "N6–C7": 1.45, "C11–N15": 1.46, "N15–C16": 1.45, "Al1–N24": 1.97, "C20–N24": 1.47, "N24–C25": 1.47}, "bader_charge_e": -0.54, "bader_charges_e": {"Al1": 2.01, "C2": 0.34, "N6": -1.39, "C7": 0.36, "C11": 0.33, "N15": -1.37, "C16": 0.34, "C20": 0.3, "N24": -1.49, "C25": 0.28}, "work_function_eV": {"the_layer_alone": 2.74, "with_it": 2.7}, "wavenumbers_cm-1": "123i 76 95 104 115 120 142 159 162 173 189 216 220 233 239 244 255 267 278 280 285 287 306 328 366 396 464 482 506 631 905 929 981 1031 1032 1055 1070 1076 1086 1108 1113 1133 1137 1140 1169 1201 1211 1249 1373 1377 1391 1395 1401 1403 1408 1411 1417 1420 1425 1430 1435 1439 1446 1449 1454 1467 2814 2826 2828 2837 2843 2845 2850 2859 2863 2888 2899 2920 2935 2985 3007 3009 3012 3033", "to_the_nearest_spectators_Å": ["H12–H(l) 2.05", "H13–O(l) 2.31", "H26–O(l) 2.32"], "structure_Å": "Al1 0.00 0.00 1.62; C2 2.01 1.17 3.28; H3 2.39 1.46 2.29; H4 2.73 0.46 3.74; H5 2.01 2.09 3.90; N6 0.69 0.60 3.18; C7 0.16 0.33 4.51; H8 0.87 -0.29 5.10; H9 0.01 1.27 5.08; H10 -0.79 -0.21 4.46; C11 1.94 -2.41 2.77; H12 2.71 -3.13 3.13; H13 2.48 -1.61 2.24; H14 1.47 -1.97 3.67; N15 0.97 -3.06 1.90; C16 0.24 -4.04 2.66; H17 -0.48 -4.59 2.03; H18 -0.34 -3.58 3.50; H19 0.91 -4.80 3.12; C20 -2.42 -1.42 2.61; H21 -1.91 -2.29 2.18; H22 -3.51 -1.53 2.42; H23 -2.28 -1.44 3.71; N24 -1.92 -0.18 2.02; C25 -2.59 0.97 2.67; H26 -2.17 1.92 2.31; H27 -2.47 0.93 3.77; H28 -3.68 0.95 2.45; Ru(s) 0.30 -0.15 -0.82; Al(s) 0.37 2.16 -0.16; Al(s) 2.61 -0.13 -0.18; Al(s) -2.05 -0.13 0.00; Al(s) 0.45 -2.46 0.13; H(l) 3.88 -4.76 3.56; O(l) 4.73 -1.52 1.70; O(l) -1.73 4.14 1.80"}}, "notes": ["In RPBE the reactant lies above the free molecule at this structure, so barriers and rates from that state mean little there."], "run_times": ["a search for a fragment's layers with the learned potential PET-MAD (266 atoms): 10,473 s on 16 vCPUs (AMD EPYC).", "anneals by molecular dynamics, and relaxations with a learned potential, and not DFT (168 atoms): 122 s on one shared H100.", "relaxations with a learned potential, and not DFT (168 atoms): 2 s on one shared H100.", "rev-vdW-DF2 relaxation of a slab in our DFT code, 5 runs (168 atoms): 309 to 990 s each on 16 vCPUs (AMD EPYC, Intel Xeon).", "rev-vdW-DF2 single point on a slab in our DFT code, with a search for lower electronic states, 4 runs (168 to 196 atoms): 58 to 954 s each on 16 vCPUs (AMD EPYC).", "a search for a fragment's poses with the learned potential PET-MAD (154 atoms): 1,726 s on 16 vCPUs (AMD EPYC).", "a search for a step's saddles with the learned potential PET-MAD, 3 runs (154 to 196 atoms): 1,851 to 5,025 s each on 16 vCPUs (AMD EPYC, Intel Xeon).", "a search for a fragment's poses among spectators with the learned potential PET-MAD (196 atoms): 3,086 s on 16 vCPUs (AMD EPYC).", "rev-vdW-DF2 search for a saddle and its ends in our DFT code, with the learned potential PET-MAD choosing the steps, 3 runs (196 atoms): 2,059 to 3,141 s each on 16 vCPUs (Intel Xeon).", "r²SCAN+rVV10 single point on a slab in our DFT code, with a search for lower electronic states, 2 runs (168 to 196 atoms): 277 to 657 s each on 16 vCPUs (AMD EPYC, Intel Xeon).", "optB88-vdW single point on a slab in our DFT code, with a search for lower electronic states, 2 runs (168 to 196 atoms): 128 to 203 s each on 16 vCPUs (Intel Xeon).", "RPBE single point on a slab in our DFT code, with a search for lower electronic states, 2 runs (168 to 196 atoms): 115 to 165 s each on 16 vCPUs (Intel Xeon).", "rev-vdW-DF2 force constants of an adsorbate by finite differences in our DFT code, 5 runs (196 atoms): 874 to 1,360 s each on 16 vCPUs (AMD EPYC, Intel Xeon)."]}